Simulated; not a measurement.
{"formula": "CdPt3O6", "space_group": "Cmmm", "property": "phonon spectrum", "method": {"name": "harmonic phonons by finite displacements in r²SCAN", "program": "The DFT code for the forces and phonopy 4.13 for the interpolation, with our own scripts for the force constants and sums", "known_error": "In our tests of r²SCAN on insulators without moments, the highest optical frequency at Γ, without any longitudinal shift, was typically 1.3% from the measured one (91 crystals) and the entropy at 298 K 1.2% (62), with nine in ten within about 6 and 4%, but one soft polar mode was 30% too low."}, "notes": ["The force constants are from frozen waves at 8 distinct wavevectors, on a superlattice that is at least 12 Å across.", "The LO–TO splitting is from Born charges and ε∞ found by perturbation theory with r²SCAN.", "The optical frequencies at Γ are without the shift of the longitudinal modes.", "The sums over the modes are given whether or not the crystal survives to each temperature, and leave out anharmonicity and thermal expansion.", "An instability between the calculated wavevectors could be missed, as could a weak one to a uniform strain.", "The Debye temperature is that of a Debye spectrum with the same mean frequency, and can lie far from the usual one, which rests on the sound waves.", "The dispersion's lines are in the reciprocal axes of the conventional cell, and run from Γ up to the wave that doubles the primitive cell. A point with * is interpolated, which is least sure for the lowest branches, and can make a real mode imaginary. At ζ = 0 the longitudinal modes have their shift for that direction.", "Wavevectors q are in the reciprocal axes of the conventional cell. After ≡ comes the shortest equivalent one.", "The values leave out spin–orbit coupling.", "The remaining notes are on the crystal's structure and ground state.", "The gap of an oxide of Zn, Cd, In or tetravalent Sn in r²SCAN is often half the real one."], "values": {"has_imaginary_modes": false, "highest_frequency_cm-1": 727, "optical_frequencies_at_gamma_cm-1": [104, 108, 126, 127, 145, 160, 204, 223, 232, 283, 326, 374, 374, 458, 504, 509, 517, 527, 573, 603, 612, 634, 652, 670, 675, 689, 690], "highest_longitudinal_frequency_at_gamma_cm-1": 695, "frequencies_at_zone_boundary_cm-1": {"q = (1, 0, 0) ≡ (0, 1, 0)": [56, 86, 91, 93, 112, 130, 150, 150, 156, 159, 175, 210, 316, 356, 360, 435, 437, 470, 492, 535, 541, 557, 568, 594, 624, 648, 655, 679, 694, 713], "q = (1/2, 1/2, 0)": [58, 73, 83, 90, 116, 124, 137, 138, 158, 174, 194, 221, 327, 336, 349, 397, 464, 468, 514, 521, 540, 552, 562, 608, 643, 666, 671, 677, 683, 708], "q = (0, 0, 1/2)": [86, 132, 133, 145, 150, 154, 158, 171, 187, 224, 248, 258, 312, 411, 423, 432, 438, 481, 492, 494, 495, 548, 568, 580, 605, 623, 628, 657, 705, 727], "q = (1, 0, 1/2)": [87, 98, 130, 130, 153, 160, 167, 190, 200, 241, 252, 261, 316, 326, 415, 445, 447, 483, 510, 532, 541, 557, 572, 577, 618, 626, 643, 660, 688, 703], "q = (1/2, 1/2, 1/2)": [97, 117, 132, 132, 136, 163, 168, 186, 200, 206, 252, 255, 321, 370, 426, 430, 466, 474, 493, 502, 509, 541, 568, 575, 612, 630, 653, 658, 696, 718]}, "dispersion_cm-1": {"(ζ, 0, 0)": {"ζ = 0": [0, 0, 0, 108, 113, 126, 127, 145, 160, 204, 223, 232, 283, 326, 374, 374, 458, 504, 511, 517, 527, 573, 603, 612, 652, 670, 671, 675, 690, 695], "ζ = 1/2*": [58, 66, 91, 102, 107, 121, 122, 142, 154, 193, 195, 214, 327, 330, 349, 407, 450, 477, 515, 519, 533, 551, 584, 595, 643, 665, 667, 683, 686, 706], "ζ = 1": [56, 86, 91, 93, 112, 130, 150, 150, 156, 159, 175, 210, 316, 356, 360, 435, 437, 470, 492, 535, 541, 557, 568, 594, 624, 648, 655, 679, 694, 713]}, "(0, ζ, 0)": {"ζ = 0": [0, 0, 0, 104, 108, 127, 134, 145, 160, 204, 224, 234, 283, 326, 374, 374, 458, 504, 509, 517, 527, 580, 603, 612, 634, 652, 675, 682, 689, 690], "ζ = 1/2*": [29, 54, 91, 104, 112, 120, 133, 137, 145, 187, 212, 222, 298, 367, 367, 368, 464, 489, 497, 523, 528, 586, 587, 593, 629, 653, 660, 677, 692, 707], "ζ = 1": [56, 86, 91, 93, 112, 130, 150, 150, 156, 159, 175, 210, 316, 356, 360, 435, 437, 470, 492, 535, 541, 557, 568, 594, 624, 648, 655, 679, 694, 713]}, "(0, 0, ζ)": {"ζ = 0": [0, 0, 0, 104, 113, 126, 127, 150, 160, 204, 223, 232, 283, 326, 374, 378, 458, 504, 509, 517, 527, 573, 603, 634, 648, 652, 670, 675, 689, 690], "ζ = 1/4*": [57, 66, 110, 113, 132, 142, 166, 187, 191, 195, 203, 223, 321, 374, 386, 433, 442, 475, 498, 519, 525, 564, 592, 612, 632, 632, 652, 655, 688, 708], "ζ = 1/2": [86, 132, 133, 145, 150, 154, 158, 171, 187, 224, 248, 258, 312, 411, 423, 432, 438, 481, 492, 494, 495, 548, 568, 580, 605, 623, 628, 657, 705, 727]}}, "density_of_states": {"bin_width_cm-1": 40, "percent_of_modes": [0, 2, 9, 12, 9, 6, 1, 1, 4, 4, 4, 6, 6, 7, 7, 5, 10, 6, 0]}, "mean_frequency_cm-1": 383, "mean_frequency_by_element_cm-1": {"Cd": 135, "Pt": 189, "O": 521}, "debye_temperature_of_the_mean_frequency_K": 735, "widest_gap_cm-1": 22, "branch_groups": [{"branches": 12, "range_cm-1": [0, 261], "kinetic_energy_percent": {"Pt": 69, "Cd": 24}}, {"branches": 18, "range_cm-1": [283, 727], "kinetic_energy_percent": {"O": 96}}], "zero_point_energy_meV_per_atom": 71.2, "vibrational_free_energy_meV_per_atom": {"50 K": 71, "100 K": 69, "200 K": 61, "298 K": 45, "600 K": -39, "1000 K": -204}, "vibrational_entropy_J_per_K_mol_atoms": {"50 K": 1.3, "100 K": 4.9, "200 K": 12.3, "298 K": 18.8, "600 K": 33.4, "1000 K": 45.5}, "isochoric_heat_capacity_J_per_K_mol_atoms": {"50 K": 3.1, "100 K": 7.5, "200 K": 14.1, "298 K": 18.3, "600 K": 22.9, "1000 K": 24.1}, "isochoric_specific_heat_at_298_K_J_per_g_K": 0.231, "mean_on_site_force_constant_N_per_m": {"Cd": 144, "Pt": 567, "O": 274}, "rms_displacement_along_one_axis_at_298_K_Å": {"Cd": 0.074, "Pt": 0.05, "O": 0.067}, "rms_displacement_along_one_axis_at_0_K_Å": {"Cd": 0.036, "Pt": 0.024, "O": 0.049}, "rms_displacement_by_axis_at_298_K_Å": {"Cd": {"a": 0.085, "b": 0.066, "c": 0.071}, "Pt": {"a": 0.048, "b": 0.05, "c": 0.053}, "O": {"a": 0.064, "b": 0.065, "c": 0.071}}}, "structure": {"cell": {"a": 7.224, "b": 10.195, "c": 3.188}, "sites": [["Cd", "2a", 0, 0, 0], ["Pt", "2b", 0.5, 0, 0], ["Pt", "4f", 0.25, 0.25, 0.5], ["O", "4j", 0, 0.1624, 0.5], ["O", "8p", 0.2061, 0.3705, 0]], "relaxed_in": "r²SCAN", "starting_structure": "a calculated one from the Materials Project"}, "ground_state": {"method": "r²SCAN", "program": "dft", "energy_above_hull_meV_per_atom": 0, "magnetic_order": "none"}, "notes_on_the_results": {"notes": ["The zone's boundary is listed only where a wave doubles the cell. The softest mode there has 85% of its kinetic energy on Pt and 15% on O, and moves the atoms mostly along c."]}, "run_times": {"this_property": ["r²SCAN single point (10 atoms, 512 k-points): 18 s on 4 vCPUs (AMD EPYC).", "r²SCAN single point, 65 runs: from 11 s (10 atoms, 512 k-points) to 87 s (40 atoms, 128 k-points) on 16 vCPUs (AMD EPYC), summing to 43 min.", "r²SCAN DFPT permittivity and Born charges with their ground state (10 atoms, 300 k-points, 684-point k-mesh for the density and further k-points of its own for the field's response): 96 s on 4 vCPUs (AMD EPYC 9R45).", "phonopy, phonon spectrum and thermal properties from given force constants (10 atoms): 3 s on 4 vCPUs (AMD EPYC).", "phonopy, phonon density of states from given force constants (10 atoms): 2 s on 4 vCPUs (AMD EPYC).", "phonopy, phonon dispersion from given force constants (10 atoms): 2 s on 4 vCPUs (AMD EPYC).", "Together these used 12 vCPU-hours."]}}